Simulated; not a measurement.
{"title": "Sb in place of Si, by its depth in H-covered Si(001)-2×1, strained by +1.5% in its plane", "sort": "surface segregation", "process": "epitaxy on Si from the vapour, or its doping, pretreatment or contamination", "equation": "Sb (deep) + Si (shallow) → Sb (shallow) + Si (deep)", "surface": "H-covered Si(001)-2×1, strained by +1.5% in its plane: rows of dimers, eight to a cell. Each dangling bond bears H.", "series": [{"series": "surface segregation, as the dopant changes (crystal: Si; face: (001)-2×1; cover: H; strain: strained by +1.5% in its plane)", "what_changes": "the dopant", "here": "Sb"}, {"series": "surface segregation, as the strain changes (dopant: Sb; crystal: Si; face: (001)-2×1; cover: H)", "what_changes": "the strain", "here": "strained by +1.5% in its plane"}, {"series": "surface segregation, as the cover changes (dopant: Sb; crystal: Si; face: (001)-2×1; strain: strained by +1.5% in its plane)", "what_changes": "the cover", "here": "H"}], "method": {"slab": "The slab has 14 atomic layers, and was built, before its strain, at the bulk's r²SCAN+rVV10 lattice constants. Its lowest two layers are held, as is the underside's ending of H. The top's reconstruction and cover were chosen, and weren't tested against others. The dopant was relaxed from the lattice's sites. No other form, such as an interstitial, was searched for. For this record DFT relaxed all but the 64 held atoms of the slab's 272 (Si₂₂₃SbH₄₈), in a periodic cell of 15.61 by 15.61 Å at 90° (2.44 nm²) that is 32.5 Å high. Any DFT that went into making the slab beforehand, as for its lattice constants, was done in our DFT code, another plane-wave PAW code.", "dft": "Plane-wave PAW DFT in VASP 6.6.1, with a cutoff of 500 eV, the single k-point (0.25, 0.25), Gaussian smearing of 0.02 eV and a dipole correction. Each gas is one molecule in a box, at the same cutoff. The PAW datasets are VASP's H_GW, Sb_GW and Si, whose projectors are applied in real space on slabs. Structures were converged on r²SCAN+rVV10's own forces, to 0.03 eV/Å unless a doubt says otherwise, by our optimiser, in which a learned potential only chooses the next point. Each energy is then a single point from a fresh start, with its total moment held at a whole number. Where a closed shell on a slab had orbitals that polarise easily, or a narrow gap, a start with opposed moments was tried too, and a triplet if that won, if the gap was narrow or, in r²SCAN+rVV10, if one atom had filled and empty levels close together. A molecule with a small gap was tried at other total moments. Other methods began from r²SCAN+rVV10's moments, and on a slab kept an open shell's total. The lowest state is given, and that search can miss a lower one. The values in HSE06-D3(BJ), rev-vdW-DF2 and RPBE are such single points on r²SCAN+rVV10's structures, and not those methods' own minima or saddles. RPBE has no dispersion term, so can put a state that dispersion binds, as it does a large adsorbed molecule, far too high. Short launches in RPBE start each run, seed its spins, and print the charges of r²SCAN+rVV10's orbitals, which they then hold still. Their energies and forces, of which VASP can warn, aren't used.", "search": "Each slab was relaxed by DFT from the built lattice, with no search for rebuilt forms, so a lower form may exist."}, "known_errors": ["This sort of step missed our check against measurements. Against 6 measured segregation enthalpies on Si(001) and Ge(001), r²SCAN+rVV10 was off by 0.29 eV on average (53% of their mean size), and too low in 4. On the same structures the error was 0.30 eV (53%) in HSE06-D3(BJ), 0.26 eV (47%) in rev-vdW-DF2, 0.28 eV (51%) in RPBE. Of 9 differences over 0.3 eV between those cases, r²SCAN+rVV10 had the right sign in 8, and was off by 0.39 eV (72%) on average. The references are all one laboratory's, from growth that may not have reached equilibrium, and no compound was checked. These checks, and any counts of repeated searches, are from calculations in our DFT code, another code. On our DFT code's structures for 81 cases, VASP's barriers and energies differed from that code's by a mean 0.016 eV in r²SCAN+rVV10 (1.4% of their mean size), by 0.009 eV or less in HSE06-D3(BJ) and RPBE (under 1%), and by 0.031 eV in rev-vdW-DF2 (3%). In the 38 quickest of 64 cases that were repeated whole, r²SCAN+rVV10's values differed by a median 0.013 eV (1%). But three of those searches ended with another path or site, and had values up to fourfold, or 1.5 eV, apart.", "In our DFT code, a finer k-mesh moved barriers and reaction energies by under 0.01 eV on average (under 1%), and by 0.17 eV at most.", "Segregation energies can depend more on the k-mesh than that average, where the dopant gives a carrier. A dopant can also give its carrier to the surface's own states, and its energy then needn't have levelled off by the deep reference's layer. Those tests were in our DFT code.", "Energies are electronic ones, extrapolated to no smearing, with no zero-point, thermal or entropy terms and no spin–orbit coupling. They hold for this slab and coverage, and the slab's size wasn't varied for this case."], "doubts": ["Some of these results are doubtful; see the notes after them."], "values": [{"quantity": "segregation energy to the top atomic layer", "definition": "The neutral slab's energy with the Sb atom there, less that with it in the ninth atomic layer, so it's negative where the shallower site is favoured. There is one Sb atom to 244 Å² of the face, so neither state is the dilute bulk's. In a covered site the Sb atom starts bonded to that site's H.", "eV": {"r²SCAN+rVV10": 0.28, "HSE06-D3(BJ)": 0.34, "rev-vdW-DF2": 0.26, "RPBE": 0.26}, "agreement": "The slab's 3 methods with dispersion agree on the sign, and span 0.08 eV, or 29% of r²SCAN+rVV10's value. RPBE, without dispersion, has the same sign as r²SCAN+rVV10."}, {"quantity": "segregation energy to the second atomic layer", "definition": "As for the value before, at this site.", "eV": {"r²SCAN+rVV10": -0.11, "HSE06-D3(BJ)": -0.06, "rev-vdW-DF2": -0.11, "RPBE": -0.11}, "agreement": "The slab's 3 methods with dispersion agree on the sign, and span 0.05 eV, or 45% of r²SCAN+rVV10's value. RPBE, without dispersion, has the same sign as r²SCAN+rVV10."}, {"quantity": "segregation energy to the third atomic layer (between the dimer rows)", "definition": "As for the value before, at this site.", "eV": {"r²SCAN+rVV10": -0.13, "HSE06-D3(BJ)": -0.1, "rev-vdW-DF2": -0.11, "RPBE": -0.12}, "agreement": "The slab's 3 methods with dispersion agree on the sign, and span 0.03 eV, or 23% of r²SCAN+rVV10's value. RPBE, without dispersion, has the same sign as r²SCAN+rVV10."}, {"quantity": "segregation energy to the third atomic layer (under a dimer row)", "definition": "As for the value before, at this site.", "eV": {"r²SCAN+rVV10": 0.06, "HSE06-D3(BJ)": 0.07, "rev-vdW-DF2": 0.05, "RPBE": 0.06}, "agreement": "The slab's 3 methods with dispersion agree on the sign, and span 0.02 eV. RPBE, without dispersion, has the same sign as r²SCAN+rVV10."}, {"quantity": "segregation energy to the fourth atomic layer (between the dimer rows)", "definition": "As for the value before, at this site.", "eV": {"r²SCAN+rVV10": -0.11, "HSE06-D3(BJ)": -0.11, "rev-vdW-DF2": -0.09, "RPBE": -0.08}, "agreement": "The slab's 3 methods with dispersion agree on the sign, and span 0.02 eV, or 18% of r²SCAN+rVV10's value. RPBE, without dispersion, has the same sign as r²SCAN+rVV10."}, {"quantity": "segregation energy to the fourth atomic layer (under a dimer row)", "definition": "As for the value before, at this site.", "eV": {"r²SCAN+rVV10": 0.1, "HSE06-D3(BJ)": 0.09, "rev-vdW-DF2": 0.09, "RPBE": 0.09}, "agreement": "The slab's 3 methods with dispersion agree on the sign, and span 0.01 eV. RPBE, without dispersion, has the same sign as r²SCAN+rVV10."}, {"quantity": "segregation energy to the sixth atomic layer", "definition": "As for the value before, at this site.", "eV": {"r²SCAN+rVV10": -0.02, "HSE06-D3(BJ)": -0.04, "rev-vdW-DF2": -0.01, "RPBE": 0.0}, "agreement": "The slab's 3 methods with dispersion agree on the sign, and span 0.03 eV."}, {"quantity": "segregation energy to the top atomic layer, with that site's H gone to the gas as ½ H₂", "definition": "The energy of the slab with a bare Sb atom in its top layer and of half a H₂ molecule, less that of the wholly covered slab with the Sb atom in the ninth atomic layer.", "eV": {"r²SCAN+rVV10": -1.16, "HSE06-D3(BJ)": -1.03, "rev-vdW-DF2": -1.21, "RPBE": -1.39}, "agreement": "The slab's 3 methods with dispersion agree on the sign, and span 0.18 eV, or 16% of r²SCAN+rVV10's value. RPBE, without dispersion, has the same sign as r²SCAN+rVV10."}], "notes": ["HSE06-D3(BJ)'s values, and any that build on them, are less sure for the state “Sb in the top atomic layer”, the state “Sb in the second atomic layer”, the state “Sb in the third atomic layer (between the dimer rows)”, the state “Sb in the third atomic layer (under a dimer row)”, the state “Sb in the fourth atomic layer (between the dimer rows)”, the state “Sb in the fourth atomic layer (under a dimer row)”, the state “Sb in the sixth atomic layer” and the state “Sb in the ninth atomic layer”, where r²SCAN+rVV10's gap is under 0.3 eV, since exact exchange on so few k-points can open a false gap.", "HSE06-D3(BJ)'s exact exchange is on VASP's coarser grid (PRECFOCK = Fast). "], "states": {"about": "All of these are r²SCAN+rVV10's, unless a key names another method. An atom's number is its place in the cell, and a bonded neighbour is any atom within about 1.3 times the sum of the covalent radii, which at a saddle can be a mere contact. An atom's moment is that within its Voronoi cell. A slab's gap and edges are those of the whole thin slab at its k-points, surface states and underside included, so they aren't the material's own. Those points omit Γ, so they can overstate even the slab's gap, and serve only to compare states. Where a molecule has no bound empty level, its LUMO is a state of its box. The dipole is the whole cell's, and is positive where its positive end is on top. Bader's charges are left out where their basins were doubtful, and on a slab with covalent bonds between like atoms, where their signs can mislead. Hirshfeld's are on another scale, and are usually several times smaller. ", "each": [{"state": "Sb in the top atomic layer", "formula": "Si₂₂₃SbH₄₈", "forms_relaxed_by_dft": 1, "bonded_neighbours_Å": {"Sb11": "H271 1.71, Si23 2.59, Si27 2.59, Si12 2.63"}, "hirshfeld_charges_e": {"Sb11": 0.22}, "moments_muB": {"cell": 1.0}, "gap_eV": {"r²SCAN+rVV10": 0.05, "HSE06-D3(BJ)": 0.13}, "band_edges_from_the_vacuum_eV": {"HSE06-D3(BJ)": {"highest_filled": -3.47, "lowest_empty": -3.35}}, "dipole_e_Å": 0.58, "positions_Å": "Sb11 8.54 7.80 24.28; Si12 11.17 7.80 24.22; Si23 7.90 5.67 22.96; Si27 7.90 9.94 22.96; H271 7.98 7.80 25.89"}, {"state": "Sb in the second atomic layer", "formula": "Si₂₂₃SbH₄₈", "forms_relaxed_by_dft": 1, "bonded_neighbours_Å": {"Sb23": "Si39 2.59, Si11 2.60, Si7 2.60, Si38 2.62"}, "hirshfeld_charges_e": {"Sb23": 0.13}, "moments_muB": {"cell": 1.0}, "gap_eV": {"r²SCAN+rVV10": 0.06, "HSE06-D3(BJ)": 0.13}, "band_edges_from_the_vacuum_eV": {"HSE06-D3(BJ)": {"highest_filled": -3.59, "lowest_empty": -3.46}}, "dipole_e_Å": 0.44, "positions_Å": "Si7 8.66 3.68 24.36; Si11 8.66 8.02 24.36; Sb23 7.86 5.85 23.17; Si38 5.67 5.85 21.73; Si39 9.85 5.85 21.52"}, {"state": "Sb in the third atomic layer (between the dimer rows)", "formula": "Si₂₂₃SbH₄₈", "forms_relaxed_by_dft": 1, "bonded_neighbours_Å": {"Sb38": "Si22 2.61, Si23 2.61, Si54 2.61, Si58 2.61"}, "hirshfeld_charges_e": {"Sb38": 0.14}, "moments_muB": {"cell": 1.0}, "gap_eV": {"r²SCAN+rVV10": 0.04, "HSE06-D3(BJ)": 0.1}, "band_edges_from_the_vacuum_eV": {"HSE06-D3(BJ)": {"highest_filled": -3.58, "lowest_empty": -3.48}}, "dipole_e_Å": 0.42, "positions_Å": "Si22 3.58 5.85 23.17; Si23 8.12 5.85 23.17; Sb38 5.85 5.85 21.89; Si54 5.85 3.74 20.36; Si58 5.85 7.97 20.36"}, {"state": "Sb in the third atomic layer (under a dimer row)", "formula": "Si₂₂₃SbH₄₈", "forms_relaxed_by_dft": 1, "bonded_neighbours_Å": {"Sb39": "Si55 2.55, Si59 2.55, Si23 2.58, Si24 2.58"}, "hirshfeld_charges_e": {"Sb39": 0.13}, "moments_muB": {"cell": 1.0}, "gap_eV": {"r²SCAN+rVV10": 0.05, "HSE06-D3(BJ)": 0.12}, "band_edges_from_the_vacuum_eV": {"HSE06-D3(BJ)": {"highest_filled": -3.62, "lowest_empty": -3.5}}, "dipole_e_Å": 0.36, "positions_Å": "Si23 7.80 5.85 23.21; Si24 11.71 5.85 23.21; Sb39 9.75 5.85 21.53; Si55 9.75 3.71 20.14; Si59 9.75 7.99 20.14"}, {"state": "Sb in the fourth atomic layer (between the dimer rows)", "formula": "Si₂₂₃SbH₄₈", "forms_relaxed_by_dft": 1, "bonded_neighbours_Å": {"Sb58": "Si74 2.59, Si75 2.59, Si42 2.60, Si38 2.60"}, "hirshfeld_charges_e": {"Sb58": 0.14}, "moments_muB": {"cell": 1.0}, "gap_eV": {"r²SCAN+rVV10": 0.04, "HSE06-D3(BJ)": 0.09}, "dipole_e_Å": 0.33, "positions_Å": "Si38 5.85 5.68 21.98; Si42 5.85 9.92 21.98; Sb58 5.85 7.80 20.48; Si74 3.79 7.80 18.91; Si75 7.91 7.80 18.91"}, {"state": "Sb in the fourth atomic layer (under a dimer row)", "formula": "Si₂₂₃SbH₄₈", "forms_relaxed_by_dft": 1, "bonded_neighbours_Å": {"Sb59": "Si43 2.54, Si39 2.54, Si76 2.55, Si75 2.55"}, "hirshfeld_charges_e": {"Sb59": 0.13}, "moments_muB": {"cell": 1.0}, "gap_eV": {"r²SCAN+rVV10": 0.04, "HSE06-D3(BJ)": 0.1}, "dipole_e_Å": 0.29, "positions_Å": "Si39 9.75 5.68 21.66; Si43 9.75 9.92 21.66; Sb59 9.75 7.80 20.26; Si75 7.58 7.80 18.93; Si76 11.93 7.80 18.93"}, {"state": "Sb in the sixth atomic layer", "formula": "Si₂₂₃SbH₄₈", "forms_relaxed_by_dft": 1, "bonded_neighbours_Å": {"Sb87": "Si102 2.56, Si75 2.57, Si71 2.57, Si103 2.58"}, "hirshfeld_charges_e": {"Sb87": 0.14}, "moments_muB": {"cell": 1.0}, "gap_eV": {"r²SCAN+rVV10": 0.03, "HSE06-D3(BJ)": 0.09}, "dipole_e_Å": 0.22, "positions_Å": "Si71 7.75 3.74 19.14; Si75 7.76 7.97 19.14; Sb87 7.76 5.85 17.68; Si102 5.68 5.85 16.20; Si103 9.93 5.85 16.27"}, {"state": "Sb in the ninth atomic layer", "formula": "Si₂₂₃SbH₄₈", "forms_relaxed_by_dft": 1, "bonded_neighbours_Å": {"Sb139": "Si122 2.57, Si151 2.57, Si155 2.57, Si123 2.58"}, "hirshfeld_charges_e": {"Sb139": 0.14}, "moments_muB": {"cell": 1.0}, "gap_eV": {"r²SCAN+rVV10": 0.0, "HSE06-D3(BJ)": 0.09}, "dipole_e_Å": 0.05, "positions_Å": "Si122 5.67 7.80 15.10; Si123 9.93 7.80 15.16; Sb139 7.82 7.80 13.69; Si151 7.81 5.69 12.22; Si155 7.81 9.91 12.22"}, {"state": "Sb in the top atomic layer, without that site's H", "formula": "Si₂₂₃SbH₄₇", "forms_relaxed_by_dft": 1, "bonded_neighbours_Å": {"Sb11": "Si27 2.63, Si23 2.63, Si12 2.67"}, "hirshfeld_charges_e": {"Sb11": 0.05}, "gap_eV": {"r²SCAN+rVV10": 1.27, "HSE06-D3(BJ)": 1.68}, "band_edges_from_the_vacuum_eV": {"r²SCAN+rVV10": {"highest_filled": -5.03, "lowest_empty": -3.77}, "HSE06-D3(BJ)": {"highest_filled": -5.26, "lowest_empty": -3.58}}, "dipole_e_Å": 0.14, "positions_Å": "Sb11 8.40 7.80 24.71; Si12 11.03 7.80 24.28; Si23 7.93 5.82 23.05; Si27 7.93 9.78 23.05"}, {"state": "H₂ in the gas", "formula": "H₂", "bonded_neighbours_Å": {"H1": "H2 0.74"}, "hirshfeld_charges_e": {"H1": 0.0}, "homo_lumo_gap_eV": {"r²SCAN+rVV10": 10.86, "HSE06-D3(BJ)": 11.46}}]}, "notes_on_the_results": {"doubts": ["In the state “Sb in the third atomic layer (between the dimer rows)”, the state “Sb in the third atomic layer (under a dimer row)”, the state “Sb in the fourth atomic layer (between the dimer rows)”, the state “Sb in the fourth atomic layer (under a dimer row)”, the state “Sb in the sixth atomic layer” and the state “Sb in the ninth atomic layer” the slab has no gap over its k-points, as where a carrier spreads through it, so its total moment is only the one that was imposed. "]}, "run_times": ["r²SCAN+rVV10 relaxation in VASP, with the learned potential PET-MAD choosing the steps, 9 runs (271 to 272 atoms): 3,922 to 10,073 s each on 32 vCPUs (AMD EPYC).", "r²SCAN+rVV10 single point in VASP, after a rough start in RPBE, 9 runs (271 to 272 atoms): 1,618 to 6,933 s each on 32 vCPUs (AMD EPYC, Intel Xeon).", "r²SCAN+rVV10 relaxation of a molecule in VASP, with the learned potential PET-MAD choosing the steps (2 atoms): 67 s on 8 vCPUs (AMD EPYC).", "r²SCAN+rVV10 single point of a molecule in VASP, after a rough start in RPBE (2 atoms): 107 s on 8 vCPUs (Intel Xeon).", "rev-vdW-DF2 single point in VASP, after a rough start in RPBE, 9 runs (271 to 272 atoms): 908 to 3,224 s each on 32 vCPUs (AMD EPYC, Intel Xeon).", "RPBE single point in VASP, after a rough start in RPBE, 9 runs (271 to 272 atoms): 724 to 1,517 s each on 32 vCPUs (AMD EPYC, Intel Xeon).", "HSE06-D3(BJ) single point in VASP, after a rough start in RPBE, 9 runs (271 to 272 atoms): 8,052 to 51,692 s each on 32 vCPUs (AMD EPYC, Intel Xeon).", "a single point in VASP, with no result as it passed its time limit: 54,004 s on 32 vCPUs (AMD EPYC).", "rev-vdW-DF2 single point of a molecule in VASP, after a rough start in RPBE (2 atoms): 34 s on 8 vCPUs (AMD EPYC).", "RPBE single point of a molecule in VASP, after a rough start in RPBE (2 atoms): 19 s on 8 vCPUs (AMD EPYC).", "HSE06-D3(BJ) single point of a molecule in VASP, after a rough start in RPBE (2 atoms): 26 s on 8 vCPUs (AMD EPYC)."]}